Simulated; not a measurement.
{"material": "amorphous SiO₂/largely crystalline HfO₂ with an oxide layer of Zr", "family": "dipole layers between amorphous silica and largely crystalline hafnia", "design": {"dopant": "Zr", "codopant": null, "share": 50}, "added_cations_1e14_per_cm2": {"Zr": 7.26}, "method": "Learned potentials made this structure. NEP89 quenched the two films, and PET-MAD relaxed them, and then, with every mass set to 25 u, melted the middle of the stack at 5000 K, held it at 3200 K for 4.5 ps, cooled it to 1400 K in 9 ps and then to 100 K, and relaxed it. r²SCAN at 500 eV (PAW, Γ point, dipole correction) then relaxed it for up to 12 steps, towards 0.12 eV/Å. Atoms tagged 0 stayed where the potentials put them, and those tagged 2 moved as one body. The undoped stacks' and crystalline oxides' values were calculated beforehand in the DFT code, with the same PAW files. A threshold shift is the vacuum step of a blank, which is the same stack with a layer of HfO₂, less this stack's.", "check_against_measurements": "This method missed its check: for six elements, differences between mean shifts were 0.32 V off, where 0.25 was allowed and predicting no change gives 0.44. That supports a large change's direction, and not its size. The other quantities are unchecked. No measured shift was compared for Zr.", "limits": "There is no silicon channel, gate metal or fixed charge, and the layer was put at the interface by hand. The potentials have no explicit long-range electrostatics. PET-MAD's energies favour large dipoles more than r²SCAN's do, so it probably exaggerates differences between layers. The slab's free faces can set its gap. The melt's height is fixed by an assumed volume for each oxide, which the added thickness mostly repeats.", "note": "This is one small glass. Its step scatters from glass to glass by 0.6 to 1.2 V, depending on the layer, so only the mean of many is a prediction. A state's shares are as the DFT code divides it among the atoms, and another division would give other shares.", "zero_of_the_shifts": "The blank only adds HfO₂ to HfO₂, which should shift nothing, yet its vacuum step lies 0.26 ± 0.05 V from that of the stack with no layer, for an unknown cause. So the zero of these shifts is unsure by about that much, and those from the blank were mostly more negative than the measured ones. This layer's mean shift is negative from the blank and positive from the stack with no layer, so the calculation doesn't show which way it moves a threshold.", "threshold_shift_of_all_cells_V": {"mean": -0.075, "standard_error": 0.065, "cells": 125, "mean_from_the_stack_with_no_layer": 0.199}, "r2SCAN": {"vacuum_step_hafnia_less_silica_eV": -1.505, "slab_gap_eV": 3.885, "highest_filled_state_shares": {"Si": 0.01, "O": 0.95, "Hf": 0.01, "Zr": 0.04}, "lowest_empty_state_shares": {"Si": 0.0, "O": 0.4, "Hf": 0.59, "Zr": 0.0}, "threshold_shift_V": 0.112, "largest_force_left_eV_per_angstrom": 0.473, "dopants": {"Zr": {"effective_coordination_number": 4.94, "oxygen_bond_angstrom": 2.071, "share_of_its_oxygens_on_Si": 0.5, "share_of_its_oxygens_on_Hf": 0.31}}, "Si_O_Si_bridges": 41, "oxygens_on_one_Si": 14, "O_O_bonds": 0}, "structure_from_the_learned_potentials": {"cell_angstrom": [10.5, 10.5, 29.0], "elements": "Si O O O O O O O O O Si Si O Si O O O O O Si O O Si Si Si O O Si O O O O O Si Si Si Si O O O Si O Si O O Si O Si O O O O O O O Si Si O O Si O Si Si O O Si O O O O O Si Hf Hf O Hf Hf O O O Hf O Hf O O O O O O O O O O O Hf Hf O O O O O O O O O O O Hf O O O Hf O Hf Hf O Hf O O Hf O Hf Hf O O Hf O O Hf O O Hf Hf O Hf O O O Hf O Hf O O Hf Zr O O Zr Zr O O O Zr O Zr O Zr O O O Zr O Zr O O O O O", "tags": "010010000000111110100001100110100011110101010110101010110010011000011110111212122212222222211122112221121221121212111212122211122111212111121221111111111111111111111111", "positions_angstrom": [[1.001, 0.464, 6.173], [10.331, 7.484, 12.061], [0.733, 9.462, 5.546], [10.414, 1.648, 5.832], [0.609, 9.001, 9.929], [9.079, 9.995, 8.51], [3.467, 5.588, 7.385], [7.79, 6.24, 5.185], [2.524, 7.428, 5.56], [0.857, 7.606, 7.498], [3.625, 1.691, 6.637], [9.263, 5.832, 5.768], [9.453, 2.045, 12.338], [0.81, 7.595, 10.72], [5.158, 9.494, 18.135], [7.163, 3.408, 12.25], [5.623, 5.283, 11.575], [1.061, 4.887, 7.735], [0.088, 4.272, 20.161], [0.24, 6.236, 8.128], [2.949, 3.075, 7.123], [9.174, 3.035, 7.865], [0.988, 7.881, 5.896], [7.135, 4.789, 11.37], [2.023, 3.74, 11.047], [4.939, 6.402, 5.237], [7.831, 2.153, 5.807], [9.874, 2.232, 10.782], [0.222, 6.429, 9.719], [4.55, 7.909, 7.317], [4.641, 1.335, 10.377], [6.599, 3.22, 7.865], [0.977, 0.293, 7.779], [2.572, 4.368, 7.998], [8.095, 2.452, 13.127], [0.102, 10.277, 9.076], [9.483, 6.39, 12.893], [7.203, 9.064, 10.377], [10.41, 6.859, 5.175], [5.105, 8.034, 11.999], [3.802, 6.824, 6.352], [8.433, 2.368, 10.03], [9.294, 2.764, 6.241], [7.513, 4.65, 9.778], [5.089, 1.95, 5.969], [5.673, 8.454, 10.574], [2.747, 4.182, 9.612], [7.906, 3.385, 8.842], [0.428, 3.487, 10.74], [3.947, 0.714, 7.87], [2.348, 7.347, 11.101], [9.305, 6.053, 7.392], [0.133, 0.968, 10.157], [6.349, 5.993, 7.347], [2.386, 4.859, 12.176], [3.776, 1.225, 11.778], [7.565, 9.588, 8.841], [6.233, 4.165, 5.41], [4.34, 2.053, 15.787], [6.339, 5.727, 5.74], [6.504, 0.295, 8.615], [4.932, 0.366, 9.115], [2.719, 2.204, 15.86], [2.498, 0.951, 5.725], [7.126, 8.416, 7.822], [6.422, 2.822, 6.278], [9.533, 4.225, 5.515], [8.375, 5.697, 11.94], [5.643, 7.102, 9.626], [2.655, 2.38, 11.601], [4.642, 9.404, 9.742], [5.906, 7.376, 8.052], [1.973, 3.153, 19.72], [8.858, 2.681, 19.706], [5.379, 4.261, 18.175], [8.836, 7.143, 23.396], [5.372, 8.151, 19.638], [1.833, 8.398, 21.812], [3.121, 6.361, 16.488], [1.836, 0.423, 22.006], [3.585, 9.81, 22.295], [5.335, 8.398, 21.814], [7.126, 5.472, 18.517], [0.088, 5.994, 23.82], [3.585, 3.187, 23.767], [8.836, 5.671, 22.01], [0.086, 8.433, 23.768], [5.334, 3.147, 21.81], [7.081, 3.186, 23.766], [7.085, 8.436, 23.771], [3.587, 0.746, 23.82], [2.313, 3.734, 15.404], [3.683, 4.375, 20.153], [8.869, 3.986, 18.145], [3.586, 4.558, 22.295], [0.086, 9.808, 22.298], [5.556, 6.781, 18.037], [1.953, 4.546, 18.262], [0.086, 3.185, 23.765], [7.084, 0.746, 23.825], [1.836, 3.148, 21.81], [7.884, 8.886, 17.89], [0.632, 6.936, 19.35], [3.586, 5.996, 23.823], [5.998, 7.993, 15.236], [8.835, 8.398, 21.814], [5.337, 0.422, 22.006], [0.31, 0.494, 18.104], [9.01, 8.929, 15.449], [5.334, 5.672, 22.007], [10.227, 0.963, 16.336], [7.085, 9.808, 22.3], [2.902, 10.391, 12.125], [1.837, 7.143, 23.394], [5.366, 2.9, 19.696], [8.613, 6.653, 14.284], [6.952, 0.271, 18.226], [8.834, 0.422, 22.011], [7.047, 9.536, 20.142], [5.336, 1.893, 23.394], [7.056, 6.962, 20.019], [8.835, 1.894, 23.395], [5.335, 7.143, 23.396], [7.084, 5.997, 23.82], [3.611, 9.606, 20.185], [3.665, 0.366, 18.513], [7.048, 1.767, 19.856], [0.086, 0.746, 23.821], [1.837, 1.895, 23.394], [3.499, 7.126, 19.523], [10.475, 9.477, 19.956], [1.836, 8.39, 19.729], [7.084, 4.559, 22.295], [5.282, 1.504, 18.187], [0.086, 4.559, 22.295], [8.875, 0.899, 18.576], [7.126, 4.239, 20.153], [8.881, 6.621, 18.339], [8.668, 8.214, 19.641], [1.838, 5.673, 22.004], [0.019, 5.34, 18.362], [3.582, 8.437, 23.766], [8.835, 3.147, 21.812], [3.8, 5.574, 18.26], [9.083, 4.907, 15.318], [2.081, 7.983, 14.497], [1.933, 9.667, 18.126], [7.662, 7.725, 16.122], [4.013, 7.765, 15.252], [3.806, 6.194, 13.92], [2.29, 1.756, 17.467], [3.5, 1.807, 19.925], [3.943, 6.308, 11.9], [0.052, 5.354, 13.663], [1.954, 9.965, 13.819], [7.008, 0.436, 16.192], [9.104, 0.252, 14.887], [8.61, 3.176, 14.509], [4.03, 9.798, 14.954], [7.553, 5.622, 16.406], [1.919, 5.511, 14.686], [0.411, 1.873, 19.532], [5.439, 0.759, 14.783], [0.261, 5.43, 16.293], [4.806, 1.415, 13.009], [0.027, 10.243, 13.634], [2.051, 1.159, 14.863], [7.442, 1.074, 13.706]]}, "structure_after_r2SCAN": {"cell_angstrom": [10.5, 10.5, 29.0], "elements": "Si O O O O O O O O O Si Si O Si O O O O O Si O O Si Si Si O O Si O O O O O Si Si Si Si O O O Si O Si O O Si O Si O O O O O O O Si Si O O Si O Si Si O O Si O O O O O Si Hf Hf O Hf Hf O O O Hf O Hf O O O O O O O O O O O Hf Hf O O O O O O O O O O O Hf O O O Hf O Hf Hf O Hf O O Hf O Hf Hf O O Hf O O Hf O O Hf Hf O Hf O O O Hf O Hf O O Hf Zr O O Zr Zr O O O Zr O Zr O Zr O O O Zr O Zr O O O O O", "tags": "010010000000111110100001100110100011110101010110101010110010011000011110111212122212222222211122112221121221121212111212122211122111212111121221111111111111111111111111", "positions_angstrom": [[1.001, 0.464, 6.173], [10.524, 7.604, 11.955], [0.733, 9.462, 5.546], [10.414, 1.648, 5.832], [0.669, 9.051, 9.837], [9.079, 9.995, 8.51], [3.467, 5.588, 7.385], [7.79, 6.24, 5.185], [2.524, 7.428, 5.56], [0.857, 7.606, 7.498], [3.625, 1.691, 6.637], [9.263, 5.832, 5.768], [9.565, 2.284, 12.365], [0.905, 7.645, 10.576], [5.525, 10.122, 17.591], [7.373, 3.769, 12.167], [5.638, 5.219, 11.177], [1.061, 4.887, 7.735], [0.384, 4.992, 19.596], [0.24, 6.236, 8.128], [2.949, 3.075, 7.123], [9.174, 3.035, 7.865], [0.988, 7.881, 5.896], [7.231, 5.026, 11.163], [1.975, 3.81, 10.976], [4.939, 6.402, 5.237], [7.831, 2.153, 5.807], [9.863, 2.275, 10.761], [0.203, 6.446, 9.706], [4.55, 7.909, 7.317], [4.707, 1.557, 10.26], [6.599, 3.22, 7.865], [0.977, 0.293, 7.779], [2.572, 4.368, 7.998], [8.136, 2.72, 13.066], [0.091, 10.314, 9.061], [9.504, 6.572, 12.669], [7.21, 9.07, 10.386], [10.41, 6.859, 5.175], [5.115, 8.005, 12.025], [3.802, 6.824, 6.352], [8.388, 2.387, 10.062], [9.294, 2.764, 6.241], [7.732, 4.77, 9.63], [5.089, 1.95, 5.969], [5.67, 8.535, 10.608], [2.811, 4.29, 9.613], [7.906, 3.385, 8.842], [0.44, 3.494, 10.558], [3.947, 0.714, 7.87], [2.478, 7.392, 10.71], [9.305, 6.053, 7.392], [0.074, 0.978, 10.166], [6.349, 5.993, 7.347], [2.209, 5.046, 12.002], [3.869, 1.404, 11.676], [7.565, 9.588, 8.841], [6.233, 4.165, 5.41], [4.33, 1.693, 15.719], [6.339, 5.727, 5.74], [6.504, 0.295, 8.615], [4.949, 0.445, 9.115], [2.822, 2.38, 15.366], [2.498, 0.951, 5.725], [7.126, 8.416, 7.822], [6.422, 2.822, 6.278], [9.533, 4.225, 5.515], [8.263, 6.182, 11.678], [5.556, 7.197, 9.63], [2.749, 2.58, 11.614], [4.656, 9.537, 9.854], [5.906, 7.376, 8.052], [2.286, 3.793, 19.171], [9.198, 3.365, 19.182], [5.716, 4.876, 17.695], [9.194, 7.816, 22.852], [5.713, 8.834, 19.114], [2.191, 9.071, 21.268], [3.699, 6.761, 15.85], [2.194, 1.096, 21.462], [3.943, 10.483, 21.751], [5.693, 9.071, 21.27], [7.419, 6.094, 18.039], [0.446, 6.667, 23.275], [3.943, 3.86, 23.223], [9.194, 6.344, 21.466], [0.444, 9.106, 23.224], [5.692, 3.82, 21.266], [7.439, 3.859, 23.222], [7.443, 9.109, 23.227], [3.945, 1.42, 23.276], [2.645, 3.919, 14.88], [4.013, 5.005, 19.636], [9.222, 4.634, 17.505], [3.944, 5.231, 21.751], [0.444, 10.481, 21.754], [5.926, 7.451, 17.556], [2.287, 5.262, 17.762], [0.444, 3.858, 23.22], [7.442, 1.419, 23.281], [2.194, 3.821, 21.266], [8.333, 9.522, 17.433], [0.737, 7.732, 18.83], [3.944, 6.669, 23.278], [6.265, 8.863, 14.686], [9.193, 9.071, 21.27], [5.695, 1.095, 21.462], [0.63, 1.079, 17.7], [9.246, 9.207, 14.949], [5.692, 6.345, 21.463], [10.51, 1.086, 15.871], [7.443, 10.482, 21.756], [3.002, 10.533, 11.788], [2.195, 7.816, 22.85], [5.712, 3.509, 19.198], [8.745, 6.948, 14.062], [7.367, 0.889, 17.827], [9.192, 1.095, 21.467], [7.404, 10.172, 19.618], [5.694, 2.566, 22.85], [7.451, 7.608, 19.506], [9.193, 2.567, 22.851], [5.693, 7.816, 22.852], [7.442, 6.67, 23.276], [3.974, 10.262, 19.626], [4.042, 1.032, 17.802], [7.427, 2.407, 19.477], [0.444, 1.419, 23.277], [2.195, 2.568, 22.849], [3.788, 7.774, 18.926], [10.84, 10.213, 19.441], [2.208, 9.048, 19.183], [7.442, 5.232, 21.751], [5.747, 2.132, 17.739], [0.444, 5.232, 21.75], [9.199, 1.723, 17.964], [7.511, 4.868, 19.631], [9.141, 7.215, 17.631], [9.107, 8.747, 19.09], [2.196, 6.346, 21.46], [0.361, 6.03, 17.82], [3.94, 9.11, 23.221], [9.193, 3.82, 21.268], [4.168, 6.201, 17.701], [9.177, 5.178, 15.174], [2.289, 7.903, 13.838], [2.294, 10.264, 17.598], [7.839, 8.23, 15.741], [4.396, 7.868, 14.302], [3.996, 6.041, 13.388], [2.3, 2.315, 16.996], [3.806, 2.464, 19.242], [3.955, 6.198, 11.419], [-0.084, 5.342, 13.327], [2.073, 10.037, 13.448], [7.292, 0.792, 15.787], [9.362, 0.542, 14.404], [8.57, 3.39, 14.488], [3.994, 9.814, 14.442], [7.559, 6.101, 15.959], [2.017, 5.694, 14.124], [0.692, 2.539, 19.137], [5.69, 0.577, 14.528], [0.556, 5.847, 15.773], [4.898, 1.495, 12.91], [0.19, 10.394, 13.126], [2.164, 1.357, 14.347], [7.498, 1.262, 13.354]]}, "run_times": ["melt and quench of 2 cells with the learned potential PET-MAD, 64 runs (168 atoms): 2,068 to 5,684 s each on 4 vCPUs (AMD EPYC, Intel Xeon).", "r²SCAN relaxation, 127 runs (168 atoms): 86 to 1,013 s each on 16 vCPUs (AMD EPYC, Intel Xeon).", "HSE06 single point, 4 runs (168 atoms): 453 to 601 s each on 16 vCPUs (AMD EPYC)."]}